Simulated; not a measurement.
{"formula": "MgTe2F10", "space_group": "Ibam", "property": "band gap", "method": {"name": "HSE06, without phonons or spin–orbit coupling, but for the values that name the coupling", "program": "dft"}, "notes": ["HSE06's band edges were sought on its k-mesh, at points where the ground state's bands lie at or near their edges, and where its own levels pointed to a narrower gap. So a place that symmetry doesn't fix is usually taken from those bands, and is only rough.", "The change that spin–orbit coupling makes to the gap is from HSE06 made self-consistent with it.", "Coordinates of k are in the reciprocal axes of the conventional cell."], "values": {"band_gap_eV": 6.7, "gap_type": "indirect", "valence_top_at": "near k = (0.45, 1, 0)", "conduction_bottom_at": "Γ", "least_direct_gap_eV": 6.94, "least_direct_gap_at": "Γ", "band_gap_with_spin_orbit_eV": 6.62, "least_direct_gap_with_spin_orbit_eV": 6.86}, "structure": {"cell": {"a": 4.365, "b": 17.076, "c": 9.415}, "sites": [["Mg", "4a", 0, 0, 0.25], ["Te", "8j", 0.0717, 0.3521, 0], ["F", "8j", 0.2245, 0.5674, 0], ["F", "16k", 0.2052, 0.3075, 0.364], ["F", "16k", 0.2354, 0.429, 0.1554]], "relaxed_in": "r²SCAN+rVV10", "starting_structure": "a guess, made by putting other elements into another crystal's structure, and relaxing or resizing it with learned potentials"}, "ground_state": {"method": "r²SCAN+rVV10", "program": "dft", "energy_above_hull_meV_per_atom": 55, "band_gap_eV": 5.69, "band_gap_with_spin_orbit_eV": 5.62, "magnetic_order": "none"}, "notes_on_the_results": {"notes": ["The remaining notes are on the crystal's structure and ground state.", "The crystal's relaxation began in space group C2/c with 26 atoms in the primitive cell, and ended within 0.03 Å of the higher symmetry of space group Ibam."], "on_the_method": {"known_error": "In our tests on 19 halides to which it gave over 6 eV, HSE06 was 2 eV narrower than the measured gap on average."}}, "run_times": {"this_property": ["HSE06 single point with band energies, 2 runs (26 atoms): 15 s (15 k-points, bands at 1 k-point) and 16 s (20 k-points, bands at 5 k-points) on 16 vCPUs (AMD EPYC).", "HSE06+SOC single point with band energies (26 atoms, 15 k-points, bands at 1 k-point): 52 s on 32 vCPUs (AMD EPYC).", "Together these used 36 vCPU-minutes."]}}